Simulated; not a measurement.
{"formula": "Cs3AgCa2Cl9", "space_group": "P-3m1", "property": "magnetic ordering temperature, exchange couplings and magnons", "method": {"name": "r²SCAN linear response, with a classical Monte Carlo", "program": "The DFT code and UppASD 6.0.2"}, "notes": ["These values belong to the calculated collinear order, which may well not be the real one, and another order would have others.", "The spins are turned slightly, with all the electrons free to relax, and the energy is mapped on E = −Σ J e·e over pairs of unit vectors, so a positive J favours parallel spins.", "The Curie–Weiss temperature is much rougher than an ordering temperature, and can have the wrong sign where couplings compete.", "A coupling's neighbours are the number of such pairs that an atom of its first site has, on average.", "The remaining notes are on the crystal's structure and ground state.", "Without a U, r²SCAN+rVV10 can turn an insulating oxide or halide with moments into a metal.", "r²SCAN+rVV10 can give a metal moments that are too large, or that the real one lacks, and can choose the wrong order."], "caution": "Some of these results are doubtful; see the notes after them.", "values": {"curie_temperature_K": 31, "mean_field_temperature_K": 49, "curie_weiss_temperature_K": 49, "model_keeps_the_order": true, "magnon_bandwidth_meV": 38, "mean_spins_with_what_they_induce_μB": {"Ag": 1.0}, "chief_couplings": [{"pair": "Ag–Ag", "distance_Å": 7.48, "neighbours": 6, "J_meV": 2.06}, {"pair": "Ag–Ag", "distance_Å": 11.86, "neighbours": 12, "J_meV": 0.02}, {"pair": "Ag–Ag", "distance_Å": 15.89, "neighbours": 6, "J_meV": 0.07}, {"pair": "Ag–Ag", "distance_Å": 15.89, "neighbours": 6, "J_meV": 0.0}]}, "structure": {"cell": {"a": 7.478, "c": 9.201}, "sites": [["Cs", "1a", 0, 0, 0], ["Cs", "2d", "1/3", "2/3", 0.3377], ["Ag", "1b", 0, 0, 0.5], ["Ca", "2d", "1/3", "2/3", 0.8294], ["Cl", "3e", 0.5, 0, 0], ["Cl", "6i", 0.1634, 0.8366, 0.6607]], "relaxed_in": "r²SCAN+rVV10", "starting_structure": "a calculated one from the Alexandria database"}, "ground_state": {"method": "r²SCAN+rVV10", "program": "dft", "energy_above_hull_meV_per_atom": 53, "magnetic_order": "ferromagnetic", "kind_of_order_is_decided_in_this_method": false}, "notes_on_the_results": {"notes": ["An oxide or a halide without a gap is often a false metal, whose couplings can be far from the real crystal's.", "In this calculation it is a metal. Divalent silver is like divalent copper, for which KCuF₃ came out over four times too warm, and it has hardly been tested here.", "All of one atom's couplings add up to: Ag +12.6 meV. The model fades them out between 12 and 24 Å, and each sum is of the faded ones, though the chief couplings are given whole.", "In the model this order is stable against every small turn, so no spiral, canting or other order lies lower.", "Moments this small change their size as they turn, which the model leaves out, so the temperatures may be wrong by a factor of two or more.", "The magnons are from linear spin-wave theory without anisotropy, and the stiffness D of ħω = Dq² is 174 meV Å², the geometric mean of three principal values that run from 42 to 350. That is an exchange stiffness A of 0.16 pJ/m. But the long waves depend too much on distant couplings for that to be given as a value. The higher magnons would be broadened by the electrons' spin flips. The model holds these small moments at a fixed size, so its magnons may be far off.", "The response is on a k-mesh of 288 points, with a smearing of 0.1 eV.", "A metal's distant couplings converge slowly. In our test on 142 metals of up to 16 atoms, by the force theorem, a k-mesh 1.5 times as fine, with the couplings faded out by 36 Å, changed the mean-field temperature by a median 1%. It changed those stiffnesses and magnon speeds that we would give as values by a median 3%, and one in ten by over 14%, and it reversed the order's stability against small turns in 9 of the metals.", "The remaining notes are on the crystal's structure and ground state.", "The magnetic order is undecided, since the lowest states are too close to rank with confidence.", "The Ag ions lie on a symmetry axis and, by a rough count from the net moment, may have their d level partly filled. Uniform strains that split it led to no clearly lower state, but no run started from a Jahn–Teller distortion that alternates from ion to ion. So r²SCAN+rVV10 could have missed a gap that needs such a distortion, or an order of the orbitals or charges.", "The ground state's Fermi level lies less than 0.1 eV below a gap of about 5.0 eV, with 1 hole between them for every 15 atoms."]}, "run_times": {"this_property": ["r²SCAN single point (15 atoms, 36 k-points, spin-polarised, light settings): 17 s on 4 vCPUs (Intel Xeon).", "r²SCAN single point with exchange couplings (15 atoms, 288 k-points, spin-polarised): 2.8 min on 16 vCPUs (Intel Xeon).", "UppASD, classical Heisenberg Monte Carlo temperature scan with the model's ground state and spin waves (1 spin and 68 couplings per cell, supercells of some thousands of spins): 1.8 min on 2 vCPUs (AMD EPYC).", "Together these used 49 vCPU-minutes."]}}